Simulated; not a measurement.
{"formula": "Bi2Cu5B4O14", "space_group": "P-1", "property": "spontaneous polarisation and its reversal", "method": {"name": "the symmetry of the structure as r²SCAN relaxed it, within 0.03 Å", "program": "dft", "known_error": "A shallow polar well can be lost in this method, as that of SbSI, a real ferroelectric, was in our tests."}, "notes": ["The values leave out spin–orbit coupling.", "The remaining notes are on the crystal's structure and ground state.", "r²SCAN binds monovalent Cu in oxides too weakly against divalent Cu and the metal, by about 0.1 eV for each Cu atom in our test against measurement. So it makes Cu₂O unstable against CuO and Cu, though the real one is stable.", "r²SCAN can choose the wrong magnetic order, or give one to a crystal that really has none."], "caution": "The crystal's structure or ground state is in some doubt; see the notes after the results.", "values": {"spontaneous_polarisation_μC_per_cm2": 0}, "structure": {"cell": {"a": 3.525, "b": 9.123, "c": 10.129, "alpha": 68.03, "beta": 81.93, "gamma": 83.18}, "sites": [["Bi", "2i", 0.0104, 0.3551, 0.3275], ["Cu", "1a", 0, 0, 0], ["Cu", "1e", 0.5, 0.5, 0], ["Cu", "1f", 0.5, 0, 0.5], ["Cu", "2i", 0.4494, 0.8216, 0.8475], ["B", "2i", 0.0124, 0.8663, 0.3087], ["B", "2i", 0.3672, 0.7053, 0.1683], ["O", "2i", 0.0663, 0.1273, 0.5585], ["O", "2i", 0.1023, 0.0116, 0.8086], ["O", "2i", 0.1454, 0.3431, 0.118], ["O", "2i", 0.215, 0.7298, 0.294], ["O", "2i", 0.3874, 0.8276, 0.0399], ["O", "2i", 0.4426, 0.8031, 0.6648], ["O", "2i", 0.4905, 0.5534, 0.178]], "relaxed_in": "r²SCAN", "starting_structure": "a calculated one from the Open Quantum Materials Database"}, "ground_state": {"method": "r²SCAN", "program": "dft", "energy_above_hull_meV_per_atom": 28, "magnetic_order": "ferrimagnetic"}, "notes_on_the_results": {"notes": ["The polar starting structure relaxes into one that isn't polar, and so has nothing to reverse.", "The remaining notes are on the crystal's structure and ground state.", "The crystal's relaxation began in space group P1 with 25 atoms in the primitive cell, and ended within 0.03 Å of the higher symmetry of space group P-1.", "Without a U, the gap in r²SCAN of a compound with moments on an open d shell can be several times too narrow."]}}